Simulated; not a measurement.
{"formula": "CrCoRuAl", "space_group": "F-43m", "property": "band gap", "method": {"name": "HSE06, without phonons or spin–orbit coupling", "program": "dft", "known_error": "In our tests on 44 magnetic insulators of 3d metals, HSE06 missed the measured gap, mostly an edge of absorption, by 0.7 eV on average, and was usually too wide."}, "notes": ["Whether the gap is direct is judged in the zone of the magnetic cell, which is twice as large as the crystal's primitive cell and folds its bands.", "HSE06 can open a false gap in a magnetic chalcogenide, pnictide or intermetallic compound of V, Cr, Fe, Co or Ni that is really a metal, or make a real gap far too wide: in one of our tests three times the measured one.", "The remaining notes are on the crystal's structure and ground state.", "r²SCAN puts the magnetic metals Cr, Fe and Co too low in energy beside many of their compounds, so one that has been made can seem unstable, most of all where that element is among its competing phases.", "r²SCAN can choose the wrong magnetic order, or give one to a crystal that really has none."], "caution": "The crystal's structure or ground state is in some doubt; see the notes after the results.", "structure": {"cell": {"a": 5.839}, "sites": [["Cr", "4a", 0, 0, 0], ["Co", "4c", 0.25, 0.25, 0.25], ["Ru", "4d", 0.75, 0.75, 0.75], ["Al", "4b", 0.5, 0.5, 0.5]], "relaxed_in": "r²SCAN", "starting_structure": "a calculated one from the Open Quantum Materials Database"}, "values": {"band_gap_eV": 0.46, "gap_type": "indirect", "least_direct_gap_eV": 0.5}, "ground_state": {"method": "r²SCAN", "program": "dft", "energy_above_hull_meV_per_atom": 63, "band_gap_eV": 0.17, "magnetic_order": "antiferromagnetic"}, "notes_on_the_results": {"notes": ["The remaining notes are on the crystal's structure and ground state.", "In its magnetic order, a distortion shifts atoms by up to 0.02 Å, which is averaged out in the structure that is given.", "Calculated moments can open a gap as narrow as this crystal's in one that is really a metal, as r²SCAN's do in TaSe₂, though a real gap may also be wider."]}, "run_times": {"this_property": ["HSE06 single point with band energies, 4 runs (8 atoms, 64 k-points, spin-polarised): from 20 s (bands at 4 k-points) to 24 s (bands at 12 k-points) on 16 vCPUs (AMD EPYC), summing to 85 s.", "HSE06 single point (8 atoms, 64 k-points, spin-polarised): 14 s on 16 vCPUs (AMD EPYC).", "Together these used 26 vCPU-minutes."]}}